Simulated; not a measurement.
{"formula": "C15H14O4S", "space_group": "P-1", "property": "relaxed structure and formation energy", "method": {"name": "r²SCAN+rVV10", "program": "dft", "known_error": "On molecular and organic crystals with hydrogen in our tests, none with a Hubbard U, it put 14 formation energies 0.1 eV per atom below their measured enthalpies, and made volumes 5% too small, on average. Its competing phases and elements may have used any of our builds. Put on one zero, their energies agreed within 0.13 meV per atom in nine of ten, but about one magnetic run in fifty ended in another state."}, "notes": ["The hull is built from a list of measured and predicted phases of these elements, in the same method. Most of those were relaxed by a learned potential and then loosely by DFT, which in a few left the potential's cell as it was.", "The formation energy leaves out zero-point energy, which matters with so much hydrogen.", "The cohesive energy is relative to free atoms, and not to free molecules.", "An organic compound can lie far above the hull and still keep, since its bonds change only over high barriers.", "The groups are judged by their atoms' distances, and leave out bonds to metals.", "A label such as C1 counts that element's sites, in the structure's order.", "The formation energy is relative to graphite, H₂ molecules, O₂ molecules and orthorhombic S₈.", "Our list of phases has no other structure of this formula, so none was compared.", "In a crystal of molecules, the gap in r²SCAN+rVV10 was typically 35 to 45% narrower than by G₀W₀ in our tests."], "values": {"formation_energy_eV_per_atom": -0.206, "energy_above_hull_meV_per_atom": 228, "cohesive_energy_eV_per_atom": 4.99, "band_gap_eV": 2.28, "gap_is_direct": false, "least_direct_gap_eV": 2.35, "density_g_per_cm3": 1.51, "volume_Å3_per_atom": 9.41, "magnetic_order": "none", "covalent_groups_of_non_metals_per_formula_unit": {"C15H14O4S": 1}, "dimensions_of_bonding": 0, "is_polar": false, "nearest_neighbours_Å": {"C–H": 1.08, "C–O": 1.22, "C–C": 1.38, "O–S": 1.45}, "neighbours": {"C1": "2 C at 1.39 Å (122° apart) and 1 S at 1.77 Å", "C2, C3, C4, C6, C8, C9, C10, C14 and C15": "1 H at 1.08 Å and 2 C at 1.38 to 1.40 Å (C–C–C 119 to 121°)", "C5": "2 H at 1.10 Å (107° apart), 1 C at 1.51 Å and 1 S at 1.79 Å (C–C–S 115°)", "C7": "3 H at 1.09 Å and 1 O at 1.43 Å", "C11 and C13": "1 O at 1.22 to 1.35 Å and 2 C at 1.40 to 1.51 Å", "C12": "3 C (1 at 1.39, 1 at 1.40 and 1 at 1.48 Å)", "H1, H2, H3, H4, H5, H6, H7, H8, H9, H10, H11, H12, H13 and H14": "1 C at 1.08 to 1.10 Å", "O1 and O4": "1 S at 1.45 Å", "O2": "2 C at 1.35 and 1.43 Å (117° apart)", "O3": "1 C at 1.22 Å", "S": "2 O at 1.45 Å (118° apart) and 2 C at 1.77 and 1.79 Å"}, "lowest_mixture_of_other_formulas": [{"formula": "C", "share_of_atoms": 0.397}, {"formula": "H2O", "space_group": "R-3", "share_of_atoms": 0.353, "formation_energy_eV_per_atom": -1.067, "structure_is_from": "the Materials Project"}, {"formula": "CH4", "space_group": "I-43m", "share_of_atoms": 0.221, "formation_energy_eV_per_atom": -0.258, "structure_is_from": "the Materials Project"}, {"formula": "S", "share_of_atoms": 0.029}], "energy_above_that_mixture_meV_per_atom": 228}, "structure": {"cell": {"a": 6.921, "b": 9.268, "c": 10.651, "alpha": 101.25, "beta": 105.91, "gamma": 93.4}, "sites": [["C", "2i", 0.0466, 0.1767, 0.3966], ["C", "2i", 0.0478, 0.0827, 0.6952], ["C", "2i", 0.1026, 0.0367, 0.3593], ["C", "2i", 0.1552, 0.8001, 0.6201], ["C", "2i", 0.2223, 0.442, 0.3533], ["C", "2i", 0.2501, 0.0615, 0.7128], ["C", "2i", 0.2393, 0.9205, -0.0094], ["C", "2i", 0.2554, 0.4632, 0.8989], ["C", "2i", 0.2548, 0.6164, 0.9271], ["C", "2i", 0.2597, 0.3834, 0.9961], ["C", "2i", 0.2586, 0.6904, 0.0554], ["C", "2i", 0.2648, 0.4576, 0.125], ["C", "2i", 0.2639, 0.3678, 0.2251], ["C", "2i", 0.2658, 0.6108, 0.1547], ["C", "2i", 0.3041, 0.9206, 0.676], ["H", "2i", 0.0066, 0.1927, 0.7239], ["H", "2i", 0.0729, 0.4811, 0.3341], ["H", "2i", 0.0971, 0.8841, 0.9105], ["H", "2i", 0.1951, 0.6899, 0.5897], ["H", "2i", 0.2605, 0.0222, 0.3737], ["H", "2i", 0.2533, 0.4082, 0.7989], ["H", "2i", 0.2434, 0.0353, 0.0399], ["H", "2i", 0.2532, 0.6766, 0.8494], ["H", "2i", 0.258, 0.2642, 0.9747], ["H", "2i", 0.273, 0.6716, 0.2541], ["H", "2i", 0.3335, 0.539, 0.4073], ["H", "2i", 0.3672, 0.1552, 0.7548], ["H", "2i", 0.366, 0.9079, 0.9483], ["H", "2i", 0.4612, 0.9032, 0.6903], ["O", "2i", 0.1814, 0.4194, 0.5819], ["O", "2i", 0.2552, 0.8382, 0.0925], ["O", "2i", 0.2898, 0.2372, 0.2048], ["O", "2i", 0.4324, 0.2753, 0.502], ["S", "2i", 0.2362, 0.3287, 0.4725]], "relaxed_in": "r²SCAN+rVV10", "before_relaxation": {"source": "a measured one from the Crystallography Open Database", "space_group": "P-1", "cell": {"a": 7.129, "b": 9.61, "c": 10.7, "alpha": 101.79, "beta": 102.55, "gamma": 95.88}, "sites": [["C", "2i", 0.0467, 0.1838, 0.3968], ["C", "2i", 0.0507, 0.0667, 0.6983], ["C", "2i", 0.0956, 0.0502, 0.3541], ["C", "2i", 0.1457, 0.7976, 0.6144], ["C", "2i", 0.2252, 0.4421, 0.3551], ["C", "2i", 0.2412, 0.0495, 0.7091], ["C", "2i", 0.2437, 0.9133, 0.0078], ["C", "2i", 0.2523, 0.4691, 0.9034], ["C", "2i", 0.2562, 0.6161, 0.9342], ["C", "2i", 0.2567, 0.3914, 0.9973], ["C", "2i", 0.2653, 0.6867, 0.0624], ["C", "2i", 0.2659, 0.4613, 0.1265], ["C", "2i", 0.2679, 0.3732, 0.2256], ["C", "2i", 0.2706, 0.6092, 0.1588], ["C", "2i", 0.2891, 0.9152, 0.6676], ["H", "2i", 0.0194, 0.1576, 0.7264], ["H", "2i", 0.0977, 0.4713, 0.3363], ["H", "2i", 0.1186, 0.8794, 0.9477], ["H", "2i", 0.1776, 0.7069, 0.5864], ["H", "2i", 0.2251, 0.0388, 0.3605], ["H", "2i", 0.2465, 0.4222, 0.8172], ["H", "2i", 0.2509, 0.0127, 0.0498], ["H", "2i", 0.2527, 0.6676, 0.8692], ["H", "2i", 0.2537, 0.2923, 0.975], ["H", "2i", 0.2773, 0.6564, 0.245], ["H", "2i", 0.3193, 0.5286, 0.3958], ["H", "2i", 0.3387, 0.1286, 0.7444], ["H", "2i", 0.3434, 0.9033, 0.9605], ["H", "2i", 0.4189, 0.904, 0.6757], ["O", "2i", 0.1737, 0.4187, 0.5791], ["O", "2i", 0.2706, 0.8314, 0.1045], ["O", "2i", 0.2985, 0.2503, 0.2039], ["O", "2i", 0.4151, 0.2852, 0.4965], ["S", "2i", 0.2299, 0.3333, 0.4705]]}}, "measured": ["Measured at 298 K: a = 7.129 Å, b = 9.610 Å, c = 10.700 Å, α = 101.79°, β = 102.55° and γ = 95.88° (Yousuf et al., Acta Crystallographica E, 2012; COD 2235976). The relaxed volume is 7.6% smaller. In the measured cell, the relaxed fractional coordinates put every atom but H within 0.21 Å of its measured place, and every H within 0.41 Å. A measured place of H is often rough, above all where it was found with X-rays, which hardly see H and put it too near the atom that it is bonded to."], "notes_on_the_results": {"notes": ["DFT reaches this structure both by itself and after a learned potential has taken the relaxation's first steps. No distortion of lower symmetry was looked for, except any that an order of spins or orbitals brings, so the crystal may be unstable against one.", "Its volume ends 8% smaller than in the measured structure from which it began. The calculation leaves out thermal and zero-point expansion.", "The strongest bonds, judged by their lengths, form separate C₁₅H₁₄O₄S groups, and the shortest contact between those is H–O at 2.16 Å. Between atoms other than H it is C–O at 3.21 Å.", "No moments survive from a start with parallel spins.", "The band gap is indirect, from the zone-boundary point k = (0, 0.5, −0.5) to the zone-boundary point k = (0.5, 0, −0.5). The least direct gap lies at the zone-boundary point k = (0, 0.5, −0.5). Here k is in the reciprocal axes of the conventional cell."]}, "run_times": {"relaxation_and_ground_state": ["The learned potential PET-MAD, first guess at the structure, which DFT may not use (68 atoms): 69 s on 4 vCPUs (AMD EPYC).", "r²SCAN+rVV10 single point, 2 runs (68 atoms, spin-polarised): 14 s (18 k-points) and 22 s (16 k-points) on 16 vCPUs.", "r²SCAN+rVV10 relaxation, 5 runs (68 atoms): from 15 s (12 k-points, 13 steps) to 41 s (18 k-points, 15 steps) on 16 vCPUs, summing to 2.2 min.", "r²SCAN+rVV10 single point with band energies, 2 runs (68 atoms, 16 k-points): 21 s (bands at 29 k-points) and 34 s (bands at 77 k-points) on 16 vCPUs (Intel Xeon).", "Together these used 64 vCPU-minutes."]}}